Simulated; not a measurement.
{"material": "amorphous Ge₄₁Te₃₃S₂₆", "family": "selector and phase-change alloys", "design": {"base": "Ge", "second": "Te", "second_percent": 33, "third": "S", "third_percent": 26, "fourth": null, "fourth_percent": 0}, "nominal_atomic_percent": {"Ge": 41.0, "S": 26.0, "Te": 33.0}, "method": "One cell of this glass, which learned potentials quenched from the melt and DFT then relaxed. One cell's values scatter about the glass's. The melts were cooled under a load, which was chosen to bring six trial glasses near their measured densities. So fast a quench leaves more disorder than a real glass has, and the composition may really crystallise or unmix. The cells were relaxed in r²SCAN+rVV10 at one k-point, without spin, first by VASP and then more tightly by our DFT code, which moved this cell's atoms by up to 0.37 Å. The density, the neighbours, the spectrum and HSE06's levels are our DFT code's, of the cells as it left them. The moduli, the formation energy and any dielectric constant are VASP's, of the cells as VASP had left them. A cell counts as relaxed if no force is over 0.15 eV/Å. A learned potential proposes how the ions follow a strain or a field, and directions in which it slides are pinned. That can leave one cell's modulus a fifth too high. The moduli are Voigt's averages, an upper bound. Neighbours are counted within 0.4 Å of the sum of their covalent radii but not across four-membered rings, and their means are over the atoms. The mean bond length averages each kind of bond's median. The formation energy is from the elements' crystals and molecules, whose runs had their own cutoff and k-meshes, with no correction. The electrons' responses are plain r²SCAN's. The spectrum is our DFT code's, of independent electrons on a 2×2×2 mesh, with the empty bands raised by HSE06's shift. Tauc's line is fitted where α is 100,000 to 400,000 per cm. The index is at 1550 nm, from that spectrum alone. The index leaves out the defects' absorption, below the Tauc gap or under 0.25 eV in r²SCAN. From that cut up to the foot of the range of Tauc's fit, or to 0.2 eV above the cut if that is higher, ε₂ is capped by a curve of Tauc's form, (1 − cut/E)², which is scaled to meet the spectrum there, so that ε₂ falls to zero with no step. That shape is a choice. The cut, and the share of ε₂ that the cap keeps, are the whole glass's. A nearly gapless cell's index can be a fifth from the others'. In plain r²SCAN this cell's gap is 0.45 eV at Γ, but 0.32 eV on the spectrum's mesh, so a gap at Γ overstates its band gap.", "check_against_measurements": {"summary": "Against measurements on chalcogenide films and glasses, this method's mean error, and its root-mean-square error in a change, were: density 3% low and 4% (32 cases, and 1 with no value); Young's modulus 14% low and 20% (32 cases); index 7% high and 11% (18 cases); dielectric constant κ 4% high and 24% (8 cases, and 2 with no value); Tauc gap 22% low and 29% (27 cases). Over amorphous materials of all sorts, they were 1% high and 2% for 50 bond lengths, and 1% high and 13% for 53 coordination numbers. Between like materials the Tauc gap did no better than predicting no change. There were too few cases to judge dielectric constant κ. No formation energy or thermal conductivity was compared. The check didn't have the cap on the spectrum, or our DFT code's relaxation, spectra and levels, so the errors with those are untested.", "properties": {"density": {"bar": "met", "least_change_taken_as_resolved": "10%"}, "Young's modulus": {"bar": "missed, with an error in a change of 20%, against a bar of 13% and 44% for predicting no change", "least_change_taken_as_resolved": "22%"}, "refractive index": {"bar": "missed, with an error in a change of 11%, against a bar of 3.5% and 22% for predicting no change", "least_change_taken_as_resolved": "13%"}, "mean bond length": {"bar": "missed, with an error in a change of 2.7% among films, against a bar of 2% and 22% for predicting no change", "least_change_taken_as_resolved": "4%"}, "mean coordination number": {"bar": "missed, with an error in a change of 13% (15% among films), against a bar of 10% and 69% for predicting no change", "least_change_taken_as_resolved": "17%"}}, "failed": {"Tauc gap, between like materials": "an error in a change of 29%, against a bar of 9% and 24% for predicting no change"}}, "atoms_in_the_cell": {"Ge": 41, "S": 26, "Te": 33}, "density_g_per_cm3": 4.399, "youngs_modulus_gpa": null, "mean_coordination": 2.76, "mean_bond_length_angstrom": 2.476, "formation_energy_ev_per_atom": -0.057, "refractive_index": 3.469, "tauc_gap_ev": 0.661, "bulk_modulus_gpa": null, "shear_modulus_gpa": null, "hse06_gap_between_levels_at_gamma_ev": 0.689, "failures": ["It gave no response to a field. As VASP had left it, its gap in r²SCAN is under 0.25 eV on the spectrum's finer mesh, which is too narrow for a finite field, and its response is left out."], "structure_from_the_learned_potential": {"cubic_cell_side_angstrom": 14.358, "positions_angstrom": {"Ge": [[8.603, 4.22, 7.988], [8.986, 6.132, 0.174], [1.483, 10.729, 4.25], [6.315, 7.794, 3.275], [0.662, 7.783, 7.525], [6.579, 2.507, 5.575], [13.406, 3.995, 1.452], [6.32, 14.024, 10.941], [0.129, 2.787, 11.632], [10.525, 2.209, 2.496], [6.094, 11.614, 13.162], [6.766, 6.132, 1.491], [4.97, 10.772, 11.089], [8.236, 10.738, 8.887], [10.325, 0.031, 13.878], [6.708, 1.375, 3.349], [12.57, 7.171, 7.882], [2.892, 2.94, 6.024], [2.546, 9.981, 14.28], [13.55, 7.531, 0.635], [5.594, 2.437, 8.911], [9.555, 12.425, 12.562], [12.983, 13.766, 4.902], [14.169, 11.429, 7.479], [11.831, 3.893, 9.661], [10.266, 8.408, 2.75], [11.93, 11.546, 8.468], [12.814, 0.552, 8.543], [1.32, 6.145, 12.857], [10.261, 6.07, 5.646], [2.752, 13.371, 1.104], [0.347, 13.152, 13.182], [10.069, 14.208, 1.95], [14.062, 2.745, 3.446], [12.455, 12.43, 10.7], [5.789, 5.578, 13.024], [2.774, 4.778, 9.858], [3.027, 1.027, 4.262], [7.299, 2.366, 13.879], [8.319, 9.474, 5.353], [3.846, 8.585, 5.593]], "S": [[11.378, 3.344, 0.742], [6.834, 1.786, 10.645], [8.208, 10.884, 13.488], [1.176, 9.898, 8.388], [4.291, 8.717, 3.308], [11.366, 11.187, 12.202], [6.45, 4.47, 8.586], [13.254, 6.052, 2.305], [12.275, 3.399, 11.77], [9.556, 6.368, 2.591], [7.666, 4.398, 12.733], [13.764, 11.322, 5.265], [6.15, 13.844, 13.151], [12.113, 0.284, 10.659], [12.154, 6.08, 9.806], [13.437, 6.796, 12.939], [8.69, 3.173, 5.972], [0.221, 12.101, 11.21], [9.342, 1.754, 12.914], [13.18, 2.731, 8.203], [9.248, 6.315, 7.853], [9.752, 3.036, 9.481], [5.863, 1.066, 7.149], [0.737, 5.015, 10.712], [2.338, 14.132, 13.277], [12.482, 5.648, 6.268]], "Te": [[0.532, 11.424, 0.766], [1.118, 8.107, 4.932], [3.141, 2.227, 9.753], [6.427, 9.074, 9.783], [4.428, 1.45, 2.044], [7.98, 9.879, 2.738], [1.317, 4.4, 4.455], [10.894, 8.901, 5.27], [10.56, 9.365, 8.721], [4.342, 13.085, 4.306], [7.758, 13.445, 2.846], [4.428, 12.898, 9.633], [11.641, 12.46, 2.941], [3.238, 11.394, 6.235], [7.638, 11.687, 6.521], [8.685, 13.124, 10.122], [10.973, 13.585, 7.115], [2.706, 9.683, 11.726], [0.774, 13.848, 7.855], [0.782, 0.391, 2.953], [4.75, 11.105, 0.951], [4.939, 4.349, 4.907], [4.507, 6.339, 10.956], [1.743, 7.88, 1.271], [12.958, 0.571, 13.976], [6.825, 7.91, 13.754], [6.941, 7.261, 5.737], [11.607, 9.271, 0.739], [4.572, 4.854, 0.798], [2.828, 6.176, 7.664], [11.802, 2.456, 4.746], [1.024, 3.652, 14.159], [8.117, 3.272, 2.206]]}}, "structure_relaxed_by_dft": {"cubic_cell_side_angstrom": 14.467, "positions_angstrom": {"Ge": [[8.658, 4.143, 7.994], [9.037, 6.111, 0.226], [1.531, 10.81, 4.244], [6.428, 7.927, 3.295], [0.738, 7.967, 7.457], [6.592, 2.407, 5.646], [13.515, 3.995, 1.451], [6.326, 14.153, 11.012], [0.121, 2.862, 11.646], [10.628, 2.244, 2.557], [6.096, 11.765, 13.315], [6.807, 6.124, 1.581], [5.048, 10.831, 11.245], [8.661, 10.783, 9.273], [10.341, 0.05, 14.063], [6.773, 1.336, 3.408], [12.867, 7.157, 7.953], [2.965, 3.012, 5.995], [2.526, 10.025, 14.4], [13.61, 7.536, 0.633], [5.579, 2.491, 8.963], [9.555, 12.652, 12.668], [13.08, 13.762, 5.008], [14.351, 11.581, 7.529], [11.901, 3.838, 9.689], [10.213, 8.578, 2.723], [12.123, 11.519, 8.499], [12.877, 0.486, 8.537], [1.277, 6.169, 12.945], [10.352, 6.089, 5.583], [2.657, 13.443, 1.091], [0.215, 13.184, 13.298], [10.197, 14.336, 2.05], [14.219, 2.759, 3.456], [12.493, 12.478, 10.74], [5.829, 5.661, 13.109], [2.755, 4.928, 9.907], [3.131, 1.035, 4.277], [7.371, 2.464, 14.079], [8.262, 10.088, 5.238], [3.942, 8.57, 5.519]], "S": [[11.489, 3.333, 0.761], [6.738, 1.834, 10.75], [8.235, 11.095, 13.61], [1.237, 10.02, 8.403], [4.266, 8.506, 3.222], [11.348, 11.363, 12.296], [6.521, 4.484, 8.637], [13.318, 6.052, 2.311], [12.343, 3.381, 11.802], [9.638, 6.485, 2.546], [7.648, 4.384, 12.768], [13.924, 11.434, 5.317], [6.107, 13.995, 13.235], [12.208, 0.232, 10.675], [12.234, 6.052, 9.805], [13.488, 6.776, 13.052], [8.74, 2.816, 6.169], [0.133, 12.086, 11.342], [9.38, 1.797, 13.083], [13.274, 2.697, 8.249], [9.344, 6.203, 7.752], [9.803, 3.057, 9.586], [5.722, 1.062, 7.235], [0.701, 5.115, 10.764], [2.212, 14.165, 13.366], [12.625, 5.863, 6.205]], "Te": [[0.495, 11.486, 0.812], [0.964, 8.221, 4.848], [3.11, 2.373, 9.778], [6.668, 9.174, 10.132], [4.535, 1.413, 2.044], [7.934, 9.894, 2.267], [1.507, 4.42, 4.238], [10.783, 8.916, 5.269], [11.145, 9.131, 8.764], [4.435, 13.165, 4.294], [7.953, 13.55, 3.063], [4.451, 12.925, 9.774], [11.785, 12.527, 2.934], [3.395, 11.381, 6.163], [7.76, 11.963, 7.096], [8.716, 13.331, 10.254], [10.99, 13.53, 7.17], [2.759, 9.742, 11.856], [0.817, 13.999, 7.915], [0.824, 0.381, 3.082], [4.686, 11.193, 0.98], [5.1, 4.391, 5.047], [4.583, 6.403, 10.985], [1.698, 7.886, 1.247], [12.993, 0.561, 14.043], [6.941, 7.939, 14.001], [6.783, 7.917, 5.894], [11.755, 9.346, 0.776], [4.555, 4.941, 0.76], [2.893, 6.457, 7.748], [11.962, 2.533, 4.768], [1.001, 3.641, 14.24], [8.22, 3.304, 2.396]]}}, "structure_as_vasp_had_left_it": {"cubic_cell_side_angstrom": 14.467, "positions_angstrom": {"Ge": [[8.704, 4.099, 7.915], [9.09, 6.221, 0.151], [1.542, 10.801, 4.254], [6.367, 7.923, 3.34], [0.731, 7.988, 7.526], [6.542, 2.383, 5.626], [13.48, 4.002, 1.442], [6.301, 14.199, 11.045], [0.134, 2.845, 11.657], [10.587, 2.24, 2.538], [6.086, 11.806, 13.357], [6.82, 6.131, 1.602], [5.055, 10.878, 11.273], [8.67, 10.817, 9.2], [10.322, 0.069, 14.025], [6.715, 1.367, 3.355], [12.883, 7.129, 8.002], [2.899, 3.009, 6.003], [2.525, 10.041, 14.437], [13.602, 7.546, 0.628], [5.608, 2.512, 8.954], [9.54, 12.644, 12.656], [13.071, 13.786, 4.993], [14.355, 11.584, 7.527], [11.921, 3.815, 9.681], [10.254, 8.574, 2.716], [12.123, 11.503, 8.491], [12.88, 0.472, 8.544], [1.292, 6.168, 12.965], [10.572, 5.971, 5.487], [2.662, 13.477, 1.103], [0.21, 13.17, 13.31], [10.156, 14.325, 2.019], [14.189, 2.762, 3.442], [12.489, 12.452, 10.738], [5.841, 5.74, 13.095], [2.773, 4.932, 9.924], [3.091, 1.069, 4.26], [7.355, 2.528, 14.056], [8.397, 9.762, 5.359], [3.899, 8.594, 5.561]], "S": [[11.456, 3.341, 0.746], [6.745, 1.879, 10.769], [8.225, 11.151, 13.715], [1.258, 10.046, 8.433], [4.22, 8.561, 3.258], [11.307, 11.328, 12.271], [6.587, 4.492, 8.607], [13.272, 6.062, 2.307], [12.349, 3.354, 11.801], [9.538, 6.513, 2.524], [7.687, 4.476, 12.778], [13.933, 11.447, 5.31], [6.098, 14.042, 13.272], [12.21, 0.21, 10.686], [12.217, 6.035, 9.846], [13.499, 6.769, 13.046], [8.715, 2.74, 6.113], [0.123, 12.042, 11.366], [9.358, 1.82, 13.048], [13.31, 2.681, 8.255], [9.44, 6.136, 7.598], [9.835, 3.01, 9.521], [5.722, 1.039, 7.257], [0.716, 5.115, 10.784], [2.208, 14.158, 13.36], [12.796, 5.764, 6.282]], "Te": [[0.478, 11.484, 0.836], [0.935, 8.212, 4.917], [3.135, 2.384, 9.768], [6.679, 9.242, 10.12], [4.454, 1.482, 2.007], [7.959, 9.984, 2.567], [1.504, 4.413, 4.191], [11.028, 8.79, 5.199], [11.131, 9.113, 8.743], [4.415, 13.208, 4.303], [7.885, 13.562, 3.012], [4.428, 12.967, 9.796], [11.75, 12.528, 2.937], [3.385, 11.433, 6.187], [7.833, 11.882, 6.898], [8.682, 13.354, 10.251], [10.985, 13.523, 7.17], [2.798, 9.719, 11.898], [0.823, 13.997, 7.921], [0.787, 0.38, 3.066], [4.685, 11.218, 1.02], [5.055, 4.405, 5.102], [4.63, 6.43, 10.92], [1.683, 7.899, 1.285], [12.986, 0.557, 14.044], [6.96, 8.003, 14.029], [6.68, 7.744, 5.952], [11.698, 9.325, 0.704], [4.527, 4.983, 0.696], [2.832, 6.386, 7.716], [11.932, 2.503, 4.76], [0.993, 3.64, 14.258], [8.194, 3.349, 2.371]]}}, "electronic_dielectric_constant": null, "notes_on_the_results": {"why_null": "Values of youngs_modulus_gpa, bulk_modulus_gpa and shear_modulus_gpa that aren't known to be sound are left out."}, "run_times": ["melt and quench on a learned NEP in LAMMPS, and an anneal on PET-MAD-S 1.6, 6 runs (100 atoms): 751 to 1,426 s each on 4 vCPUs (AMD EPYC, Intel Xeon).", "r²SCAN+rVV10 relaxation in our DFT code, 6 runs (100 atoms): 47 to 182 s each on 8 vCPUs (AMD EPYC, Intel Xeon).", "r²SCAN optical spectrum and HSE06 levels in our DFT code, 6 runs (100 atoms): 104 to 146 s each on 16 vCPUs (AMD EPYC)."]}